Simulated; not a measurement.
{"molecule": "V(NHMe)4", "what": "How tetrakis(methylamido)vanadium ionises, takes up an electron and breaks into ions, in the gas", "formula": "C4H16N4V", "ligands": {"NHMe": "methylamido"}, "about": "Each species is calculated as one molecule in vacuum, in its lowest form found. Molecules are chosen to fill series, and some have never been made.", "series": ["The ions of M(NHMe)4, in the gas", "The ions of VX4, in the gas", "The ions of VH₄₋ₙ(NHMe)ₙ, in the gas", "The ions of VCl₄₋ₙ(NHMe)ₙ, in the gas", "Ions by the loss of NHMe from M(NHMe)4, in the gas", "Ions by the loss of X from VX4, in the gas"], "method": {"program": "PySCF 2.15.1, with density fitting. Our own code converges most of its orbitals, by direct minimisation, moves the atoms, and does some of its sums in a faster order.", "structures": "Relaxed in ωB97X-D3(BJ) and def2-TZVP (def2-SVP on C and H past 12 atoms), with core potentials beyond Kr, and with diffuse s and p functions for an anion. Differences of its forces gave the harmonic vibrations. Hirshfeld's charges and spins rest on spherical, spin-restricted Hartree–Fock atoms in their ground configurations, with fractional fillings.", "search": "A neutral's shapes, conformers and spins were searched with the learned potential OrbMol-v2, and then with DFT. Each ion was relaxed in its likely spins, first in def2-SVP, from the neutral's structure, from forms that the potential proposed and, with up to 8 atoms, from stretched and bent ones. It's the lowest form that any start reached, even if its bonds changed. Other isomers weren't searched for, and may lie lower.", "energies": "Differences of single points on those structures, with all electrons and scalar relativity (X2C), in x2c-TZVPPall with diffuse s, p and d functions (on H, x2c-TZVPall with a diffuse s). Each electronic state is the lowest found in ωB97X-D3(BJ), and the other methods start from it. Open shells are unrestricted, and so is a singlet where that was found to lower it. The main method is ωB97M-V, whose VV10 term is added after convergence, and B2GP-PLYP is a double hybrid. Each species has the spin that is lowest in ωB97M-V, unless all three other functionals put another lower. PBE0, and r²SCAN more so, tend to spread a hole or an extra electron too widely, which makes such ions too stable. An anion counts only if it holds its electron, in ωB97M-V and at its own structure, since the energy of one that doesn't depends on the basis.", "shared_terms": "Every method's value includes the same spin–orbit shift, from two-component X2C with Boettger's screening, in a split-valence basis, with 30% exact and 70% non-collinear Slater exchange, whose spin part is scaled where a transition metal's spin would otherwise change. In tests that scaling itself lowered a state by up to 0.14 eV (2% of an ionisation energy), and which states had it isn't recorded. The shift can also miss much of a degenerate level's lowering, which matters most in small radicals of heavy metals. Adiabatic values and thresholds are for 0 K, with the same unscaled zero-point energies. Vertical ones have none. An affinity is positive where the anion lies below the neutral.", "neutrals_whose_search_was_refined_in_PBE0-D3(BJ)_in_dft": ["V(NHMe)4", "V(NHMe)3", "NHMe"]}, "checks_against_measurements": ["On 24 measured vertical ionisation energies of transition metals' compounds (d⁰ and d¹⁰ halides and oxides, metallocenes and two carbonyls), ωB97M-V is off by a mean of 0.22 eV (2.3%), which passes the limit of 5% that was set beforehand, as do its trends. It had no case like this one, so this counts as unchecked.", "On 23 measured adiabatic ionisation energies of transition metals' compounds (small oxides, carbonyls, Cp compounds and three monofluorides), ωB97M-V is off by a mean of 0.22 eV (2.9%), which passes the limit of 5% that was set beforehand, as do its trends. It had no case like this one, so this counts as unchecked.", "On 36 measured adiabatic electron affinities of transition metals' compounds (mostly oxides and carbonyls, with only two halides), ωB97M-V is off by a mean of 0.20 eV (9.8%), which passes the limit of 12% that was set beforehand, as do its trends. It had no case like this one, so this counts as unchecked.", "On 14 measured vertical detachment energies (two thirds of them of metal halides' closed-shell anions), ωB97M-V is off by a mean of 0.13 eV (2.7%), but that is too few to judge. It gave no value for 1 more. Its mean signed error is -2.0%, and its largest is 0.22 eV. Its differences between related molecules are 17% off, and 5 of the 5 that are clearly not zero have the right sign. The other methods' mean errors are PBE0-D3(BJ) 11.1% on 14, r²SCAN-D4 15.0% on 14, B2GP-PLYP-D3(BJ) 5.4% on 14, CCSD(T) 1.2% on 14.", "On 16 measured thresholds of dissociative ionisation (of halomethanes, three hydrides and three carbonyls), ωB97M-V is off by a mean of 0.25 eV (2.1%), which passes the limit of 3% that was set beforehand, as do its trends. It had no case like this one, so this counts as unchecked.", "Vertical affinities and the other thresholds have no check of their own."], "check_of_the_search": "120 of these molecules, of up to 25 atoms, were drawn at random and calculated again from other starts, with twice the search. Of 63 main-group ones, 59 kept their ionisation energies and adiabatic affinity within 0.05 eV (about 0.5% of an ionisation energy), and in 1 a value changed by over 0.2 eV or only one search found the ion. Of 57 with a transition metal, 54 kept their ionisation energies and adiabatic affinity within 0.05 eV (about 0.5% of an ionisation energy), and in none a value changed by over 0.2 eV or only one search found the ion.", "check_in_a_second_code": "Psi4 1.11 repeated ωB97M-V's single points for 56 small molecules drawn at random, from its own first guess and with no search for the electronic state. Of 99 adiabatic ionisation energies and affinities, 88 agree within 0.02 eV (about 0.2% of an ionisation energy, or 1% of an affinity), and 9 differ by over 0.1 eV. In 8 of those Psi4's total energies are the higher, as they would be if it stopped in a higher state. The median difference is 0.3 meV. ", "doubts": ["Some of these results are doubtful; see the notes after them."], "ionisation": {"vertical_ionisation_energy": {"eV": {"ωB97M-V": 7.15, "PBE0-D3(BJ)": 6.95, "r²SCAN-D4": 6.52, "B2GP-PLYP-D3(BJ)": 6.21}, "agreement": "They agree on its sign, and span 0.94 eV (13% of ωB97M-V's).", "of_which_eV": {"spin–orbit": 0.0}}, "adiabatic_ionisation_energy": {"eV": {"ωB97M-V": 6.42, "PBE0-D3(BJ)": 6.22, "r²SCAN-D4": 5.83, "B2GP-PLYP-D3(BJ)": 5.53}, "agreement": "They agree on its sign, and span 0.89 eV (14% of ωB97M-V's).", "of_which_eV": {"zero-point": 0.06, "spin–orbit": 0.0}}, "the_ion's_relaxation_from_the_neutral's_structure_in_ωB97M-V_eV": -0.8, "the_orbital_that_is_emptied_in_ωB97M-V": {"percent_on": {"V 3d": 91, "H 1s": 4}, "rms_radius_Å": 1.1, "without_that_electron_it_is_a": "singlet"}}, "attachment": {"adiabatic_electron_affinity": {"eV": {"ωB97M-V": 0.61, "PBE0-D3(BJ)": 0.35, "r²SCAN-D4": 0.09, "B2GP-PLYP-D3(BJ)": 0.14}, "agreement": "They agree on its sign, and span 0.52 eV (85% of ωB97M-V's).", "of_which_eV": {"zero-point": 0.14, "spin–orbit": 0.0}}, "anion's_vertical_detachment_energy": {"eV": {"ωB97M-V": 1.27, "PBE0-D3(BJ)": 0.97, "r²SCAN-D4": 0.58, "B2GP-PLYP-D3(BJ)": 0.69}, "agreement": "They agree on its sign, and span 0.69 eV (54% of ωB97M-V's).", "of_which_eV": {"spin–orbit": 0.0}}, "the_extra_electron's_orbital_in_the_relaxed_anion_in_ωB97M-V": {"percent_on": {"V 3d": 65, "N 2p": 28}, "rms_radius_Å": 1.6, "without_that_electron_it_is_a": "doublet"}, "notes": ["At the neutral's structure, V(NHMe)4⁻ isn't bound in these calculations, so no vertical affinity is given."]}, "breaking": {"a_threshold_is": "The least energy that an electron has to bring, for two parts at rest in their lowest forms. An ion can appear later than that, since no barrier or rate of breaking is calculated, and attachment happens only at the molecule's resonances, which aren't calculated either. A negative threshold means that the step gives out energy. To break a bond into neutrals or an ion pair, an electron usually has to excite the molecule first, which can take several eV more than the energy given. Only the breaks that are listed were calculated, and another, such as one within a ligand or the loss of H2 or HX, may need less.", "breaks": [{"parts": [{"species": "V(NHMe)3", "name": "tris(methylamido)vanadium", "spins": {"V(NHMe)3": "triplet", "V(NHMe)3⁺": "doublet", "V(NHMe)3⁻": "quartet"}, "in_ωB97M-V_eV": {"adiabatic ionisation energy": 6.34, "adiabatic electron affinity": 0.48}}, {"species": "NHMe", "name": "methylaminyl radical", "spins": {"NHMe": "doublet", "NHMe⁺": "singlet", "NHMe⁻": "singlet"}, "in_ωB97M-V_eV": {"adiabatic ionisation energy, to NHMe⁺ (rearranged)": 5.94, "adiabatic electron affinity": 0.39}, "notes": ["NHMe⁺ has 1 stretched or broken C–H bond (2.00 Å) and 1 new N–H contact at a bonding distance (1.02 Å).", "In the search's def2-SVP, the lowest form with the neutral's bonds is a triplet 3.9 eV higher, which may not be a minimum."]}], "thresholds": [{"bond dissociation energy at 0 K": "V(NHMe)4 → V(NHMe)3 + NHMe", "eV": {"ωB97M-V": 3.04, "PBE0-D3(BJ)": 3.06, "r²SCAN-D4": 3.24, "B2GP-PLYP-D3(BJ)": 3.43}, "agreement": "They agree on its sign, and span 0.39 eV (13% of ωB97M-V's).", "of_which_eV": {"zero-point": -0.16, "spin–orbit": 0.0}}, {"dissociative ionisation": "e⁻ + V(NHMe)4 → V(NHMe)3⁺ + NHMe + 2 e⁻", "eV": {"ωB97M-V": 9.39, "PBE0-D3(BJ)": 9.24, "r²SCAN-D4": 9.1, "B2GP-PLYP-D3(BJ)": 9.29}, "agreement": "They agree on its sign, and span 0.29 eV (3% of ωB97M-V's).", "of_which_eV": {"zero-point": -0.13, "spin–orbit": 0.0}, "dissociation_energy_of_V(NHMe)4⁺_into_these_in_ωB97M-V_eV": 2.97}, {"dissociative ionisation": "e⁻ + V(NHMe)4 → V(NHMe)3 + NHMe⁺ (rearranged) + 2 e⁻", "eV": {"ωB97M-V": 8.99, "PBE0-D3(BJ)": 9.16, "r²SCAN-D4": 9.44, "B2GP-PLYP-D3(BJ)": 9.38}, "agreement": "They agree on its sign, and span 0.45 eV (5% of ωB97M-V's).", "of_which_eV": {"zero-point": -0.02, "spin–orbit": 0.0}, "dissociation_energy_of_V(NHMe)4⁺_into_these_in_ωB97M-V_eV": 2.57}, {"dissociative attachment": "e⁻ + V(NHMe)4 → V(NHMe)3⁻ + NHMe", "eV": {"ωB97M-V": 2.57, "PBE0-D3(BJ)": 2.66, "r²SCAN-D4": 2.99, "B2GP-PLYP-D3(BJ)": 3.07}, "agreement": "They agree on its sign, and span 0.50 eV (19% of ωB97M-V's).", "of_which_eV": {"zero-point": -0.28, "spin–orbit": 0.0}, "dissociation_energy_of_V(NHMe)4⁻_into_these_in_ωB97M-V_eV": 3.18}, {"dissociative attachment": "e⁻ + V(NHMe)4 → V(NHMe)3 + NHMe⁻", "eV": {"ωB97M-V": 2.66, "PBE0-D3(BJ)": 2.79, "r²SCAN-D4": 2.99, "B2GP-PLYP-D3(BJ)": 3.07}, "agreement": "They agree on its sign, and span 0.41 eV (15% of ωB97M-V's).", "of_which_eV": {"zero-point": -0.22, "spin–orbit": 0.0}, "dissociation_energy_of_V(NHMe)4⁻_into_these_in_ωB97M-V_eV": 3.27}, {"ion pair": "e⁻ + V(NHMe)4 → V(NHMe)3⁻ + NHMe⁺ (rearranged) + e⁻", "eV": {"ωB97M-V": 8.51, "PBE0-D3(BJ)": 8.75, "r²SCAN-D4": 9.18, "B2GP-PLYP-D3(BJ)": 9.02}, "agreement": "They agree on its sign, and span 0.67 eV (8% of ωB97M-V's).", "of_which_eV": {"zero-point": -0.14, "spin–orbit": 0.0}}]}], "notes": ["In ωB97M-V the lowest dissociative ionisation here is e⁻ + V(NHMe)4 → V(NHMe)3 + NHMe⁺ (rearranged) + 2 e⁻, at 8.99 eV. Another is lower in r²SCAN-D4 and B2GP-PLYP-D3(BJ).", "Of the thresholds given, the lowest whose ion keeps its own bonds is e⁻ + V(NHMe)4 → V(NHMe)3⁺ + NHMe + 2 e⁻, at 9.39 eV.", "In ωB97M-V the lowest dissociative attachment here is e⁻ + V(NHMe)4 → V(NHMe)3⁻ + NHMe, at 2.57 eV. It's the lowest in the other methods too."]}, "structures": [{"species": "V(NHMe)4", "spin": "doublet", "⟨S²⟩_in_ωB97M-V": 0.76, "in_ωB97X-D3(BJ)": {"parts": [{"part": "V", "count": 1, "Hirshfeld_charge_e": 0.45, "Hirshfeld_spin": 0.99}, {"part": "NHMe", "count": 4, "distances_Å": {"V–N": 1.849}, "Hirshfeld_charge_e": -0.11, "Hirshfeld_spin": 0.0}], "angles_degrees": {"N–V–N": [106, 107, 115]}, "zero_point_energy_eV": 5.895, "atoms_Å": "V 0.000 0.000 0.000; C -1.766 1.100 -2.088; N -1.245 1.154 -0.732; H -2.747 0.595 -2.151; H -1.065 0.539 -2.726; H -1.878 2.109 -2.526; H -1.851 1.677 -0.109; C 1.326 0.117 2.631; N 0.562 0.773 1.582; H 0.974 0.407 3.638; H 2.408 0.338 2.576; H 1.207 -0.974 2.541; H 0.628 1.784 1.636; C 1.919 0.793 -2.093; N 1.325 -0.244 -1.266; H 1.236 1.655 -2.145; H 2.094 0.445 -3.128; H 2.884 1.159 -1.694; H 1.911 -1.070 -1.206; C -1.489 -2.022 1.547; N -0.644 -1.683 0.415; H -1.199 -2.986 2.003; H -1.390 -1.246 2.322; H -2.561 -2.085 1.279; H -0.687 -2.382 -0.319"}}, {"species": "V(NHMe)4⁺", "spin": "singlet", "spins_relaxed": ["singlet", "triplet"], "starts_relaxed": {"by the learned potential": 38, "by DFT": 4}, "in_ωB97X-D3(BJ)": {"parts": [{"part": "V", "count": 1, "Hirshfeld_charge_e": 0.55}, {"part": "NHMe", "count": 2, "distances_Å": {"V–N": 1.797}, "Hirshfeld_charge_e": 0.09}, {"part": "NHMe", "count": 1, "distances_Å": {"V–N": 1.772}, "Hirshfeld_charge_e": 0.14}, {"part": "NHMe", "count": 1, "distances_Å": {"V–N": 1.785}, "Hirshfeld_charge_e": 0.11}], "angles_degrees": {"N–V–N": [106, 107, 110, 111, 115]}, "zero_point_energy_eV": 5.957, "atoms_Å": "V 0.000 0.000 0.000; C -2.817 -0.348 0.542; N -1.715 0.521 0.132; H -3.496 -0.558 -0.300; H -2.422 -1.305 0.914; H -3.395 0.117 1.355; H -2.005 1.470 -0.079; C 0.846 2.090 -1.567; N 1.061 1.387 -0.301; H 1.751 2.057 -2.195; H 0.027 1.610 -2.130; H 0.564 3.140 -1.391; H 1.799 1.754 0.287; C -0.525 -2.430 -1.537; N 0.314 -1.278 -1.217; H -0.929 -2.354 -2.559; H 0.055 -3.363 -1.453; H -1.369 -2.489 -0.837; H 1.119 -1.185 -1.830; C -0.004 -0.279 2.894; N 0.472 -0.694 1.575; H 0.846 0.018 3.529; H -0.677 0.582 2.795; H -0.544 -1.100 3.393; H 1.067 -1.516 1.600"}}, {"species": "V(NHMe)4⁻", "spin": "triplet", "⟨S²⟩_in_ωB97M-V": 2.01, "spins_relaxed": ["singlet", "triplet"], "electronic_energies_of_other_low_spins_over_this_one_eV": {"singlet": {"ωB97M-V": 0.44, "PBE0-D3(BJ)": 0.46, "r²SCAN-D4": 0.39, "B2GP-PLYP-D3(BJ)": 0.52, "note": "This is a mixture of spins (⟨S²⟩ is 0.89 in ωB97M-V), so the pure singlet's gap may differ much. It's probably about twice as large."}}, "starts_relaxed": {"by the learned potential": 68, "by DFT": 6}, "in_ωB97X-D3(BJ)": {"parts": [{"part": "V", "count": 1, "Hirshfeld_charge_e": 0.35, "Hirshfeld_spin": 1.8}, {"part": "NHMe", "count": 4, "distances_Å": {"V–N": 1.963}, "Hirshfeld_charge_e": -0.34, "Hirshfeld_spin": 0.05}], "angles_degrees": {"N–V–N": [99, 102, 130]}, "zero_point_energy_eV": 5.759, "atoms_Å": "V 0.000 0.000 0.000; C -1.714 1.313 -2.149; N -1.190 1.341 -0.801; H -2.708 0.818 -2.246; H -1.023 0.748 -2.798; H -1.823 2.324 -2.602; H -1.834 1.813 -0.176; C 1.043 0.308 2.844; N 0.265 0.848 1.751; H 0.625 0.552 3.848; H 2.107 0.639 2.860; H 1.063 -0.793 2.770; H 0.275 1.862 1.772; C 1.896 0.685 -2.282; N 1.277 -0.328 -1.454; H 1.240 1.572 -2.327; H 2.060 0.357 -3.334; H 2.883 1.045 -1.910; H 1.889 -1.131 -1.356; C -1.207 -2.301 1.587; N -0.351 -1.865 0.506; H -0.846 -3.225 2.093; H -1.249 -1.514 2.360; H -2.263 -2.500 1.289; H -0.339 -2.552 -0.240"}}], "notes_on_the_results": {"doubts": ["ωB97M-V lies 0.30 eV outside the other functionals' range for the anion's vertical detachment energy, so the main value is unsure. In smaller compounds of transition metals where it did so, CCSD(T) usually lay towards the others.", "In the reference determinant of B2GP-PLYP-D3(BJ), V(NHMe)4 at the anion's structure is a mixture of spins (⟨S²⟩ is 0.92, against 0.75 for a pure doublet), which makes B2GP-PLYP-D3(BJ) less sure."]}, "run_times": ["ωB97X-D3(BJ) relaxations of a neutral species, with its vibrations, and its single points in four functionals and with spin–orbit coupling, and its ions at that structure, its Hartree–Fock orbitals and its dipole in small fields, in PySCF, 2 runs (19 to 25 atoms): 3,115 to 3,665 s each on 8 vCPUs (AMD EPYC, Intel Xeon).", "search over the ions' shapes, conformers and spins, with the learned potential OrbMol-v2, 3 runs (6 to 25 atoms): 38 to 246 s each on 4 vCPUs (AMD EPYC).", "ωB97X-D3(BJ) relaxations of a cation, with its vibrations, and its single points in four functionals and with spin–orbit coupling, in PySCF, 2 runs (19 to 25 atoms): 1,558 to 2,975 s each on 8 vCPUs (AMD EPYC).", "ωB97X-D3(BJ) relaxations of an anion, with its vibrations, and its single points in four functionals and with spin–orbit coupling, in PySCF, 2 runs (19 to 25 atoms): 1,957 to 5,580 s each on 8 vCPUs (AMD EPYC).", "ωB97X-D3(BJ) relaxations of a neutral species, with its vibrations, and its single points in four functionals and with spin–orbit coupling, and its ions at that structure, its Hartree–Fock orbitals and its dipole in small fields, in PySCF (6 atoms): 126 s on 4 vCPUs (AMD EPYC).", "ωB97X-D3(BJ) relaxations of a cation, with its vibrations, and its single points in four functionals and with spin–orbit coupling, in PySCF (6 atoms): 101 s on 4 vCPUs (AMD EPYC).", "ωB97X-D3(BJ) relaxations of an anion, with its vibrations, and its single points in four functionals and with spin–orbit coupling, in PySCF (6 atoms): 78 s on 4 vCPUs (AMD EPYC)."]}